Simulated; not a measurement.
{"formula": "W2O2(PO4)(P2O7)", "space_group": "P-1", "property": "effective masses", "method": {"name": "r²SCAN+U without spin–orbit coupling or phonons, as the bare bands' conductivity masses, averaged over each edge's carriers at 300 K", "program": "The DFT code and BoltzTraP2 26.3.1"}, "notes": ["A carrier's mass is the harmonic mean over directions.", "The distance to the next band is the least at one k-point, among the states within 0.1 eV of the edge.", "A density-of-states mass is that of one band with both spins which would hold as many carriers.", "Spin–orbit coupling on its heavy atoms can change the masses markedly.", "The moments are held in their order, which a real crystal may have lost at 300 K. Another order, even of nearly the same energy, can halve or double a heavy mass.", "Values are capped at 50 mₑ. A heavier mass is only rough, and the interpolation's noise can make it far too light.", "These masses can depend strongly on the U, and with the same U two codes differed by a quarter in one of our tests. Real carriers in such a crystal may hop as small polarons, which are left out.", "Coordinates of k are in the reciprocal axes of the conventional cell.", "The remaining notes are on the crystal's structure and ground state.", "The gap in r²SCAN+U may be too narrow, but a U on Mo or W can also open a gap in a crystal that is really a metal.", "The magnetic orders were compared without spin–orbit coupling, which is strong on W, and can change which is lowest.", "r²SCAN+U can choose the wrong magnetic order, or give one to a crystal that really has none.", "A U can give moments to a compound with one d electron that really has none, as it does the metal SrVO₃, and VO₂, whose ions really pair."], "caution": "Some of these results are doubtful; see the notes after them.", "structure": {"cell": {"a": 6.348, "b": 7.489, "c": 11.429, "alpha": 77.28, "beta": 86.43, "gamma": 78.12}, "sites": [["W", "2i", 0.1949, 0.2021, 0.1005], ["W", "2i", 0.2477, 0.1957, 0.5973], ["P", "2i", 0.1161, 0.4576, 0.3212], ["P", "2i", 0.2577, 0.7861, 0.3327], ["P", "2i", 0.2719, 0.9473, 0.8857], ["O", "2i", 0.0723, 0.7913, 0.4232], ["O", "2i", 0.1059, 0.8214, 0.8909], ["O", "2i", 0.1115, 0.4615, 0.6497], ["O", "2i", 0.1335, 0.3512, 0.2184], ["O", "2i", 0.179, 0.3752, 0.9769], ["O", "2i", 0.2337, 0.1154, 0.7842], ["O", "2i", 0.2476, 0.334, 0.425], ["O", "2i", 0.2398, 0.6232, 0.2641], ["O", "2i", 0.2407, 0.9648, 0.2399], ["O", "2i", 0.2553, 0.0066, 0.0074], ["O", "2i", 0.3265, 0.9718, 0.5847], ["O", "2i", 0.4716, 0.7254, 0.3944], ["O", "2i", 0.4953, 0.8209, 0.8809]], "relaxed_in": "r²SCAN+U (U = 3 eV on W)", "starting_structure": "a calculated one from the Materials Project"}, "values": {"electron_mass_mₑ": 11, "electron_masses_by_direction_mₑ": {"along a": 4.0, "at 12° from c": 46, "at 11° from the normal to the ac plane": "over 50"}, "electron_density_of_states_mass_mₑ": 13, "effective_density_of_conduction_states_at_300_K_per_cm3": 1.2e+21, "conduction_bottom_at": "near k = (0.25, 0.5, 0.19)", "distance_to_the_next_conduction_band_of_its_spin_eV": 0.08, "distance_to_the_conduction_bottom_of_the_other_spin_eV": 0.01, "hole_mass_mₑ": 8.1, "hole_masses_by_direction_mₑ": {"along a": 2.7, "at 8° from [01−1]": "over 50", "at 20° from [011]": "over 50"}, "hole_density_of_states_mass_mₑ": 6.3, "effective_density_of_valence_states_at_300_K_per_cm3": 3.9e+20, "valence_top_at": "zone-boundary point k = (0, 0.5, 0.5)", "distance_to_the_next_valence_band_of_its_spin_eV": 0.06, "distance_to_the_valence_top_of_the_other_spin_eV": 1.97}, "ground_state": {"method": "r²SCAN+U", "program": "dft", "energy_above_hull_meV_per_atom": 6, "magnetic_order": "ferromagnetic", "kind_of_order_is_decided_in_this_method": false}, "notes_on_the_results": {"notes": ["Electrons, whose edge lies at a point near k = (0.25, 0.5, 0.19): 4.05 mₑ along a, 46.2 at 12° from c and 410 at 11° from the normal to the ac plane, with a harmonic mean of 11.1. Their density-of-states mass, that of one band with both spins which would hold as many carriers as all their valleys do, is 13.1 mₑ. At the edge's own wavevector, the next band of its spin lies 0.48 eV higher. Among the states within 0.1 eV of the edge, that vertical distance falls to about 0.08 eV. The other spin's edge lies about 0.01 eV higher.", "Holes, whose edge lies at the zone-boundary point k = (0, 0.5, 0.5): 2.74 mₑ along a, 230 at 8° from [01−1] and 460 at 20° from [011], with a harmonic mean of 8.06. Their density-of-states mass, that of one band with both spins which would hold as many carriers as all their valleys do, is 6.27 mₑ. At the edge's own wavevector, the next band of its spin lies 0.11 eV lower. Among the states within 0.1 eV of the edge, that vertical distance falls to about 0.06 eV. The other spin's edge lies about 1.97 eV lower.", "HSE06 puts the conduction bottom near k = (0.22, 0.1, 0.41), so the electrons' masses may differ from these.", "The remaining notes are on the crystal's structure and ground state.", "The magnetic order is undecided, since the lowest states are too close to rank with confidence."], "on_the_method": {"known_error": "We have no test on magnets or on bands as narrow as its electrons' and holes', whose masses depend strongly on the functional and the U, and whose real carriers often hop as small polarons."}}, "run_times": {"this_property": ["r²SCAN+U single point with band energies, 6 runs (36 atoms, 96 k-points, spin-polarised): from 51 s (bands at 2 k-points) to 2.0 min (bands at 320 k-points) on 16 vCPUs, summing to 8.7 min.", "BoltzTraP2, band interpolation and Boltzmann transport (36 atoms, 6 bands, 586 irreducible k-points): 6 s on 4 vCPUs (AMD EPYC).", "Together these used 2.3 vCPU-hours."]}}